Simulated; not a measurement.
{"formula": "ZrO2", "space_group": "Pca2_1", "property": "a dopant's or impurity's charge states, levels and formation energy", "of": {"defect": "interstitial Pd"}, "series": ["Guests between the atoms in ZrO2 (Pca2_1)", "Pd between the atoms in different crystals"], "results": {"r²SCAN": {"method": {"name": "r²SCAN supercell at one k-point, searched from several starting structures in PBEsol, corrected for its size, and set against HSE06's band edges, with the energies of the states that are stable or nearly so from a larger supercell of 192 atoms", "program": "VASP 6.6.1 for the supercells and the alignment of the band edges, and our DFT code for the host's permittivities, gap in HSE06 and competing phases, with our own scripts for the search, the relaxations and the size correction", "known_error": "As it's run here, against 10 measured levels of interstitials (all in Si or Ge), this method was 0.08 eV off on average, or 7% of the gap (18% at worst), where guessing mid-gap is 27% off. Any that it didn't find in the gap (2) count as at its edge. That passed our mark. As it's run here, against 33 measured levels of 4d and 5d metals on a site (21 in Si or Ge), this method was 0.18 eV off on average, or 14% of the gap (35% at worst), and mostly too high, where guessing mid-gap is 26% off. Any that it didn't find in the gap (5) count as at its edge. That passed our mark. The tests of the method as it's run here weren't blind: the calculation, and our rules for which values count, were refined after results on those cases had been seen, though nothing was fitted to them. Formation energies were checked only for 8 interstitial 3d metals in Si, and were 0.43 eV (16%) from measured ones on average, and mostly too low.", "formation_energies": "They are VASP's, all lowered by 0.13 eV, which is our DFT code's difference from it on single points at a charge of +1, each with its own elements. That is because VASP's PAW files here are lighter."}, "values": {"host_band_gap_in_HSE06_eV": 5.5, "stable_charges": [4, 2, 1, 0], "further_charges_may_be_stable": true, "transition_levels": [{"charges": "+4/+2", "above_valence_band_eV": 1.29, "below_conduction_band_eV": 4.2}, {"charges": "+2/+1", "above_valence_band_eV": 2.49, "below_conduction_band_eV": 3.01}, {"charges": "+1/0", "above_valence_band_eV": 2.82, "below_conduction_band_eV": 2.68}], "formation_energy_with_fermi_level_at_valence_band_top_eV": {"+4": -2.8, "+3": -1.47, "+2": -0.21, "+1": 2.28, "0": 5.1}, "formation_energy_with_fermi_level_in_mid_gap_eV": 5.03, "growth_for_these_energies": {"favours_the_defect": "most", "chemical_potentials_from_elements_at_0_K_eV": {"Pd": 0.0}, "in_equilibrium_with": ["elemental Pd"]}, "unpaired_electrons": {"+4": 0, "+2": 0, "+1": 1, "0": 0}, "capture_of_a_carrier": {"charge_before": 0, "captures": "hole", "zero_phonon_line_eV": 2.82, "relaxation_energy_eV": 1.44, "mean_phonon_energy_meV": 42, "huang_rhys_factor": 34.7, "classical_barrier_to_nonradiative_capture_eV": 0.33, "emission_peak_if_radiative_eV": 1.38, "emission_width_at_300_K_eV": 0.71}}, "bader_charges": {"method": "Bader's partition of r²SCAN's density in our DFT code, on VASP's structures and spins, in units of e. They are usually much smaller than formal charges.", "by_the_cell's_charge": {"+4": {"guest": 1.36, "nearest_neighbours": [{"element": "O", "count": 6, "mean_charge": -1.16, "in_the_perfect_crystal": -1.35}]}, "+2": {"guest": 0.77, "nearest_neighbours": [{"element": "O", "count": 5, "mean_charge": -1.24, "in_the_perfect_crystal": -1.35}]}, "+1": {"guest": 0.47, "nearest_neighbours": [{"element": "O", "count": 5, "mean_charge": -1.29, "in_the_perfect_crystal": -1.35}]}, "0": {"guest": 0.13, "nearest_neighbours": [{"element": "Zr", "count": 3, "mean_charge": 2.57, "in_the_perfect_crystal": 2.69}, {"element": "O", "count": 4, "mean_charge": -1.29, "in_the_perfect_crystal": -1.34}]}}}, "second_code": {"method": "Our DFT code repeated the stable states in r²SCAN as single points on VASP's structures and spins, with its own PAW files and its own energies of the elements. It then searched each for a lower electronic state, with the spin free and the atoms held. The structures, the band edges, any change in a larger supercell and any hydrogen-like estimate are taken from the first calculation, so those aren't checked.", "levels_above_valence_band": {"(+4/+2)": {"VASP_eV": 1.29, "dft_eV": 1.32, "difference_as_percent_of_the_gap": 0.6}, "(+2/+1)": {"VASP_eV": 2.49, "dft_eV": 2.48, "difference_as_percent_of_the_gap": 0.0}, "(+1/0)": {"VASP_eV": 2.82, "dft_eV": 2.82, "difference_as_percent_of_the_gap": 0.0}}, "formation_energy_from_the_elements_in_mid_gap": {"VASP_eV": 5.15, "dft_eV": 5.03, "difference_as_percent": -2.5}, "search_by_charge": {"+4": "It found no state more than 0.05 eV lower.", "+2": "It found no state more than 0.05 eV lower.", "+1": "It found no state more than 0.05 eV lower.", "0": "It found no state more than 0.05 eV lower."}}, "g0w0": {"method": "Our DFT code ran G₀W₀ from r²SCAN, without spin–orbit coupling, on the host's own cell, with a k-mesh of 3×3×3, and on the defect's closed shells, with the supercell's 96 sites and one k-point. A closed shell's quasiparticle gives the level with the atoms held, and our own code corrects that for the cell's size, taking its charge as a point. VASP's energy of the relaxation that follows is added where an electron leaves, and subtracted where one arrives. A level that takes several electrons at once is the mean of its steps. These levels weren't converged in the cell's size or checked against measurements, and a d or f level can depend strongly on the functional from which G₀W₀ starts.", "host's_gap_eV": 5.74, "levels": {"(+4/+2)": {"r²SCAN's_level_as_percent_of_HSE06's_gap": 24, "G₀W₀'s_level_above_its_valence_band_eV": 1.15, "as_percent_of_its_gap": 20, "steps": [{"from_charge": 4, "to_charge": 3, "G₀W₀'s_level_with_the_atoms_held_eV": 2.88, "r²SCAN's_relaxation_energy_eV": 1.27, "change_in_a_larger_supercell_eV": -0.41}, {"from_charge": 2, "to_charge": 3, "G₀W₀'s_level_with_the_atoms_held_eV": 0.32, "r²SCAN's_relaxation_energy_eV": 0.87, "change_in_a_larger_supercell_eV": -0.09}]}, "(+2/+1)": {"r²SCAN's_level_as_percent_of_HSE06's_gap": 45, "G₀W₀'s_level_above_its_valence_band_eV": 2.38, "as_percent_of_its_gap": 41, "steps": [{"from_charge": 2, "to_charge": 1, "G₀W₀'s_level_with_the_atoms_held_eV": 3.63, "r²SCAN's_relaxation_energy_eV": 1.19, "change_in_a_larger_supercell_eV": -0.06}]}, "(+1/0)": {"r²SCAN's_level_as_percent_of_HSE06's_gap": 51, "G₀W₀'s_level_above_its_valence_band_eV": 2.8, "as_percent_of_its_gap": 49, "steps": [{"from_charge": 0, "to_charge": 1, "G₀W₀'s_level_with_the_atoms_held_eV": 1.37, "r²SCAN's_relaxation_energy_eV": 1.44, "change_in_a_larger_supercell_eV": -0.01}]}}}}, "HSE06": {"method": {"name": "HSE06 supercell at one k-point, with the atoms relaxed from where r²SCAN left them after a search in PBEsol, and corrected for its size, with r²SCAN's changes of energy in a larger supercell of 192 atoms", "program": "Our DFT code, after the semilocal runs in VASP 6.6.1, with our own scripts for the search, the relaxations and the size correction", "known_error": "As it's run here, against 9 measured levels of interstitials (all in Si or Ge), this method was 0.13 eV off on average, or 12% of the gap (28% at worst), where guessing mid-gap is 26% off. Any that it didn't find in the gap (2) count as at its edge. That missed our pass mark, since it lacked over a fifth of the levels. It gave no value for 1 more. As it's run here, against 33 measured levels of 4d and 5d metals on a site (21 in Si or Ge), this method was 0.12 eV off on average, or 10% of the gap (32% at worst), and mostly too high, where guessing mid-gap is 26% off. Any that it didn't find in the gap (6) count as at its edge. That passed our mark. The tests of the method as it's run here weren't blind: the calculation, and our rules for which values count, were refined after results on those cases had been seen, though nothing was fitted to them."}, "values": {"host_band_gap_eV": 5.53, "stable_charges": [4, 2, 1, 0], "further_charges_may_be_stable": true, "transition_levels": [{"charges": "+4/+2", "above_valence_band_eV": 1.31, "below_conduction_band_eV": 4.22}, {"charges": "+2/+1", "above_valence_band_eV": 2.52, "below_conduction_band_eV": 3.01}, {"charges": "+1/0", "above_valence_band_eV": 2.95, "below_conduction_band_eV": 2.57}], "capture_of_a_carrier": {"charge_before": 0, "captures": "hole", "zero_phonon_line_eV": 2.95, "relaxation_energy_eV": 1.66, "mean_phonon_energy_meV": 43, "huang_rhys_factor": 38.9, "classical_barrier_to_nonradiative_capture_eV": 0.25, "emission_peak_if_radiative_eV": 1.3, "emission_width_at_300_K_eV": 0.76}}}, "DD-RSH-CAM": {"method": {"name": "DD-RSH-CAM supercell at one k-point, with the atoms relaxed from where r²SCAN left them after a search in PBEsol, and corrected for its size, with r²SCAN's changes of energy in a larger supercell of 192 atoms", "program": "Our DFT code, after the semilocal runs in VASP 6.6.1, with our own scripts for the search, the relaxations and the size correction", "known_error": "As it's run here, against 9 measured levels of interstitials (all in Si or Ge), this method was 0.23 eV off on average, or 20% of the gap (54% at worst), and mostly too high, where guessing mid-gap is 26% off. Any that it didn't find in the gap (2) count as at its edge. That missed our pass mark, since it lacked over a fifth of the levels. It gave no value for 1 more. As it's run here, against 31 measured levels of 4d and 5d metals on a site (21 in Si or Ge), this method was 0.17 eV off on average, or 13% of the gap (32% at worst), and mostly too high, where guessing mid-gap is 25% off. Any that it didn't find in the gap (6) count as at its edge. That passed our mark. It gave no value for 2 more. The tests of the method as it's run here weren't blind: the calculation, and our rules for which values count, were refined after results on those cases had been seen, though nothing was fitted to them."}, "values": {"host_band_gap_eV": 6.48, "stable_charges": [4, 3, 2, 1, 0], "further_charges_may_be_stable": true, "transition_levels": [{"charges": "+4/+3", "above_valence_band_eV": 1.89, "below_conduction_band_eV": 4.59}, {"charges": "+3/+2", "above_valence_band_eV": 1.94, "below_conduction_band_eV": 4.54}, {"charges": "+2/+1", "above_valence_band_eV": 3.07, "below_conduction_band_eV": 3.41}, {"charges": "+1/0", "above_valence_band_eV": 3.77, "below_conduction_band_eV": 2.71}], "capture_of_a_carrier": {"charge_before": 2, "captures": "electron", "zero_phonon_line_eV": 3.41, "relaxation_energy_eV": 1.42, "mean_phonon_energy_meV": 76, "huang_rhys_factor": 18.6, "classical_barrier_to_nonradiative_capture_eV": 0.7, "emission_peak_if_radiative_eV": 1.99, "emission_width_at_300_K_eV": 0.82}}}}, "agreement": "The functionals r²SCAN, HSE06 and DD-RSH-CAM agree that this defect can turn positive (a donor level), but not on its charges: in r²SCAN and HSE06 it is stable at a charge of +4, +2, +1 and 0; in DD-RSH-CAM at +4, +3, +2, +1 and 0. A level counts here however deep it is, and needn't dope the crystal. Further charges may be stable in each. Of the levels that can be compared, (+1/0) differs most: r²SCAN, HSE06 and DD-RSH-CAM put it 51%, 53% and 58% of the way up their gaps, and differ by 7% of the gap. These results aren't independent: the hybrids start from r²SCAN's structures and spins, or from each other's, and try no other charge, and r²SCAN takes HSE06's band edges.", "formation_energy_from_the_elements_in_mid_gap": {"about": "The guest comes from its element at 0 K, and any atom that it replaces returns to its own, so no compound limits their chemical potentials. The Fermi level is in the middle of HSE06's gap, and each method has its own lowest charge there. The elements have r²SCAN's structures and magnetic orders in each method, but for weak moments and moves worth under 0.05 eV, and any change that r²SCAN found in a larger supercell is added in each. Unless it's noted otherwise, the r²SCAN and rev-vdW-DF2 values are VASP's, shifted by our DFT code's difference from it on single points in r²SCAN. The HSE06 value comes from the same code and supercells as its levels, with no dispersion forces. The rev-vdW-DF2 value comes from single points in VASP on r²SCAN's structures and spins, at each charge within 0.5 eV of the lowest in r²SCAN. HSE06's and rev-vdW-DF2's formation energies haven't been checked against measurements. The charge in mid-gap is +1 in r²SCAN, +1 in HSE06, 0 in rev-vdW-DF2. HSE06's value rests on elemental Pd, and a hybrid is poorly suited to a metal with partly filled d bands.", "r²SCAN": {"program": "VASP, shifted towards our DFT code", "charge": 1, "energy_eV": 5.03}, "HSE06": {"program": "our DFT code", "charge": 1, "energy_eV": 4.7, "by_charge_with_fermi_level_at_valence_band_top_eV": {"+4": -3.19, "+2": -0.58, "+1": 1.93, "0": 4.89}}, "rev-vdW-DF2": {"program": "VASP, shifted towards our DFT code", "charge": 0, "energy_eV": 4.89}, "agreement": {"on_the_sign": "they agree", "spread_eV": 0.33, "spread_as_percent_of_the_mean_size": 7}}, "explaining_quantities": {"about": "These are for the first supercell, and the charges that came out stable, except those whose energy is only an estimate. Each functional relaxes from the last one's structure, and stops once it's predicted to gain under 8 meV more (16 in r²SCAN, after its first step), so distances may be a few hundredths of an Å off its own minimum, or still the last one's. One k-point can split bonds that should be equal, by as much as 6% for a soft centre in a narrow gap, and so a splitting of that size doesn't show a real distortion. A guest's move off its site may be false too. Orbitals are Kohn–Sham ones at the supercell's one k-point, which misses the band edges, and count from that functional's own valence-band top with no correction for the cell's charge, so they aren't transition levels. The nearest atoms needn't all be bonded.", "host_band_edges_on_r²SCAN's_structure_with_the_mean_potentials_aligned": {"r²SCAN": {"valence_band_top_eV": 0.0, "conduction_band_bottom_eV": 4.39}, "HSE06": {"valence_band_top_eV": -0.73, "conduction_band_bottom_eV": 4.77}}, "host_static_permittivity_in_r²SCAN_principal_values": [21.9, 27.6, 28.1], "r²SCAN": {"moments_and_shares": "within VASP's atomic spheres", "by_charge": {"+4": {"nearest_atoms_Å": {"O": [1.96, 1.96, 1.98, 1.99, 2.0, 2.01]}, "largest_move_of_a_host_atom_Å": 0.75, "the_cell's_moment_μB": 0, "highest_filled_orbital": {"eV": -0.08, "percent_on_the_guest": 1}, "lowest_empty_orbital": {"eV": 2.06, "percent_on_the_guest": 50}}, "+2": {"nearest_atoms_Å": {"O": [1.96, 1.97, 2.0, 2.03, 2.39]}, "largest_move_of_a_host_atom_Å": 0.32, "the_cell's_moment_μB": 0, "highest_filled_orbital": {"eV": 0.63, "percent_on_the_guest": 46}, "lowest_empty_orbital": {"eV": 2.54, "percent_on_the_guest": 54}}, "+1": {"no_atom_moved_in_this_functional": true, "nearest_atoms_Å": {"O": [2.02, 2.05, 2.16, 2.17, 2.35]}, "largest_move_of_a_host_atom_Å": 0.36, "the_cell's_moment_μB": 1, "moment_on_the_guest_μB": 0.61, "highest_filled_orbital": {"eV": 1.57, "percent_on_the_guest": 53}, "lowest_empty_orbital": {"eV": 2.75, "percent_on_the_guest": 60}}, "0": {"nearest_atoms_Å": {"O": [2.14, 2.17, 2.23, 2.3], "Zr": [2.46, 2.47, 2.58]}, "largest_move_of_a_host_atom_Å": 0.76, "the_cell's_moment_μB": 0, "highest_filled_orbital": {"eV": 1.37, "percent_on_the_guest": 63}, "lowest_empty_orbital": {"eV": 4.33, "percent_on_the_guest": 10}}}}, "HSE06": {"moments_and_shares": "Hirshfeld's and Voronoi's, in our DFT code", "by_charge": {"+4": {"nearest_atoms_Å": {"O": [1.94, 1.95, 1.97, 1.97, 1.98, 1.98]}, "largest_move_of_a_host_atom_Å": 0.76, "the_cell's_moment_μB": 0, "highest_filled_orbital": {"eV": -0.1, "percent_on_the_guest": 0}, "lowest_empty_orbital": {"eV": 3.44, "percent_on_the_guest": 43}}, "+2": {"nearest_atoms_Å": {"O": [1.95, 1.96, 1.99, 2.01, 2.39]}, "largest_move_of_a_host_atom_Å": 0.33, "the_cell's_moment_μB": 0, "highest_filled_orbital": {"eV": 0.56, "percent_on_the_guest": 35}, "lowest_empty_orbital": {"eV": 3.97, "percent_on_the_guest": 47}}, "+1": {"nearest_atoms_Å": {"O": [2.04, 2.06, 2.16, 2.17, 2.37]}, "largest_move_of_a_host_atom_Å": 0.34, "the_cell's_moment_μB": 1, "moment_on_the_guest_μB": 0.63, "highest_filled_orbital": {"eV": 1.54, "percent_on_the_guest": 44}, "lowest_empty_orbital": {"eV": 4.22, "percent_on_the_guest": 51}}, "0": {"nearest_atoms_Å": {"O": [2.15, 2.16, 2.23, 2.29], "Zr": [2.46, 2.48, 2.57]}, "largest_move_of_a_host_atom_Å": 0.77, "the_cell's_moment_μB": 0, "highest_filled_orbital": {"eV": 1.43, "percent_on_the_guest": 54}, "lowest_empty_orbital": {"eV": 5.48, "percent_on_the_guest": 6}}}}, "DD-RSH-CAM": {"moments_and_shares": "Hirshfeld's and Voronoi's, in our DFT code", "by_charge": {"+4": {"nearest_atoms_Å": {"O": [1.93, 1.94, 1.95, 1.96, 1.97, 1.97]}, "largest_move_of_a_host_atom_Å": 0.75, "the_cell's_moment_μB": 0, "highest_filled_orbital": {"eV": -0.1, "percent_on_the_guest": 0}, "lowest_empty_orbital": {"eV": 4.65, "percent_on_the_guest": 43}}, "+3": {"nearest_atoms_Å": {"O": [1.93, 1.95, 1.97, 2.01, 2.18, 2.23]}, "largest_move_of_a_host_atom_Å": 0.49, "the_cell's_moment_μB": 1, "moment_on_the_guest_μB": 0.54, "highest_filled_orbital": {"eV": 0.57, "percent_on_the_guest": 30}, "lowest_empty_orbital": {"eV": 4.4, "percent_on_the_guest": 48}}, "+2": {"nearest_atoms_Å": {"O": [1.94, 1.96, 1.98, 2.0, 2.4]}, "largest_move_of_a_host_atom_Å": 0.36, "the_cell's_moment_μB": 0, "highest_filled_orbital": {"eV": 0.58, "percent_on_the_guest": 33}, "lowest_empty_orbital": {"eV": 5.27, "percent_on_the_guest": 46}}, "+1": {"nearest_atoms_Å": {"O": [2.05, 2.07, 2.16, 2.17, 2.38]}, "largest_move_of_a_host_atom_Å": 0.3, "the_cell's_moment_μB": 1, "moment_on_the_guest_μB": 0.68, "highest_filled_orbital": {"eV": 1.4, "percent_on_the_guest": 40}, "lowest_empty_orbital": {"eV": 5.61, "percent_on_the_guest": 47}}, "0": {"nearest_atoms_Å": {"O": [2.15, 2.18, 2.25, 2.3], "Zr": [2.47, 2.49, 2.57]}, "largest_move_of_a_host_atom_Å": 0.76, "the_cell's_moment_μB": 0, "highest_filled_orbital": {"eV": 1.49, "percent_on_the_guest": 53}, "lowest_empty_orbital": {"eV": 6.43, "percent_on_the_guest": 5}}}}}, "structure": {"host": {"relaxed_in": "r²SCAN", "relaxed_by": "our DFT code", "cell": {"a": 5.286, "b": 5.072, "c": 5.097}, "sites": [["Zr", "4a", 0.0306, 0.2335, 0], ["O", "4a", 0.1342, 0.4323, 0.3583], ["O", "4a", 0.2294, 0.9637, 0.7512]], "starting_structure": "a calculated one from the Materials Project"}, "defect_in_r²SCAN": {"supercell_vectors_Å": [[10.572, 0.0, 0.0], [5.286, -10.144, 0.0], [5.286, 0.0, -10.195]], "the_16_nearest_atoms_from_the_guest_by_charge_Å": {"+4": [["O", -1.38, 0.95, -1.01], ["O", 0.29, -1.26, -1.48], ["O", 1.21, -1.26, 0.94], ["O", -1.35, -1.14, 0.93], ["O", -0.02, 1.42, 1.41], ["O", 1.25, 1.33, -0.83], ["Zr", 2.68, -0.15, -0.08], ["Zr", -0.59, 2.76, -0.23], ["Zr", -0.59, -2.81, -0.17], ["Zr", -0.89, 0.05, 2.74], ["Zr", -0.97, -0.24, -2.89], ["O", -2.22, -1.51, -1.47], ["O", -2.59, 0.88, 1.67], ["Zr", -3.21, -0.17, -0.15], ["O", 2.82, 0.94, 1.66], ["O", 0.02, 1.44, -3.53]], "+2": [["O", 1.08, -1.31, 0.97], ["O", -1.3, 0.97, -1.11], ["O", 0.53, -1.21, -1.5], ["O", 0.05, 1.38, 1.48], ["O", 1.51, 1.59, -0.95], ["Zr", 2.56, -0.18, -0.25], ["Zr", -0.87, -0.27, 2.51], ["O", -1.77, -1.69, 1.12], ["Zr", -0.38, 2.7, -0.32], ["Zr", -0.43, -2.74, -0.19], ["O", -2.01, -1.53, -1.51], ["Zr", -0.78, -0.25, -2.93], ["O", -2.52, 0.74, 1.59], ["Zr", -3.11, -0.24, -0.23], ["O", 2.85, 0.79, 1.57], ["O", 0.19, 1.43, -3.56]], "+1": [["O", -1.33, 0.95, -1.19], ["O", 1.1, -1.42, 0.98], ["O", 0.15, 1.41, 1.62], ["O", 0.69, -1.34, -1.56], ["O", 1.55, 1.5, -0.95], ["Zr", 2.55, -0.29, -0.25], ["Zr", -0.77, -0.33, 2.47], ["Zr", -0.34, 2.61, -0.3], ["O", -1.71, -1.77, 1.12], ["Zr", -0.33, -2.76, -0.2], ["O", -1.92, -1.61, -1.51], ["O", -2.45, 0.69, 1.58], ["Zr", -0.69, -0.32, -2.9], ["Zr", -3.01, -0.3, -0.23], ["O", 2.9, 0.7, 1.57], ["O", 0.26, 1.36, -3.56]], "0": [["O", -1.37, 0.46, -1.59], ["O", 0.1, 1.04, 1.9], ["O", 1.02, -1.9, 0.56], ["O", 1.43, 1.07, -1.45], ["Zr", -0.88, -0.76, 2.16], ["Zr", -0.45, 2.26, -0.88], ["Zr", 2.37, -0.75, -0.7], ["O", 0.69, -1.72, -1.97], ["O", -2.55, 0.26, 1.22], ["O", -1.8, -2.18, 0.69], ["O", 2.78, 0.27, 1.16], ["Zr", -0.38, -3.08, -0.63], ["Zr", -3.03, -0.71, -0.65], ["Zr", 1.94, 1.96, 1.92], ["O", -1.94, -2.05, -1.9], ["Zr", -0.72, -0.72, -3.25]]}}}, "notes": {"on all the methods": ["Charges from +4 to 0 were calculated, in a supercell of 96 atoms whose images lie 10.6 Å apart. There, at one mean-value k-point, away from Γ, VASP relaxed 85 defect structures with PBEsol, and then, with r²SCAN, the best at each charge that the defect held. A relaxation stops, often at its first step in the second functional, once it is predicted to gain under 4 meV more in the first or 8 meV in the second (16 after its first step), and that gain is counted. One that runs out of steps may have up to 50 meV left. The size correction (after Kumagai and Oba) uses a static permittivity of 22 to 28 by axis. Of the structures in PBEsol, 52 began from random places, at charges of +4, +3, +2, +1 and 0, and one of these came to no usable end. Where PBEsol left other forms near the best there, the lowest few were relaxed in r²SCAN too. Last, eight in PBEsol began from the best structure of a nearby charge. That stage found no clearly lower state that is counted. Since the first supercell's size can decide between close structures, two more of them, at charges of +4 and +3, were relaxed in r²SCAN in a larger one too. No clearly lower state came of that.", "No charge more positive than +4 was calculated, though it may reach one, so a level may be missing, and the formation energy too high.", "Only its likeliest places and some random ones were calculated, so a lower one may have been missed.", "A guest that takes a host atom's site, and leaves that atom between the others, can count as this defect too, but the search often misses such forms. The values aren't compared with those of the two as separate defects, which may cost less.", "Only the nearest neighbours are listed, so longer bonds may be left out.", "Every value leaves out spin–orbit coupling, which in r²SCAN hardly changes the host's gap.", "The host was relaxed with its symmetry kept. On a coarser k-mesh that both codes took, VASP's gap with the supercell's PAW files differs from our DFT code's in HSE06 by +0.004 eV (+0.1%), and in DD-RSH-CAM by +0.013 eV (+0.2%).", "DD-RSH-CAM's share of exact exchange comes from the electronic permittivity in r²SCAN, and wasn't made self-consistent. Fitted to the screening in the random-phase approximation on r²SCAN's bands, its inverse range is 1.49 Å⁻¹.", "The search can still miss a lower structure. In 91 settled defects of a random sample, twelve further random starting structures at each charge that they held lowered the least energy at some Fermi level by over 0.1 eV in 11, in r²SCAN's first supercell. The median of those falls was 0.4 eV (17% of the gap), and the largest 1.9 eV. Counting unstable charges too, 27 of 424 states fell by over 0.1 eV. This record's values include no such further random structures.", "To scale any error here, 0.1 eV is 1.8% of this crystal's gap in HSE06. The tests and other runs of ours that the methods' notes cite mostly used earlier builds of the programs."], "on r²SCAN": ["Aligned by the mean electrostatic potential, HSE06's valence-band top lies 0.73 eV below r²SCAN's, and its conduction-band bottom 0.38 eV above r²SCAN's, whose gap is 4.39 eV with the supercell's settings. Unless it is said below, a deep level stays put while those edges move, so its depth changes by that edge's shift.", "With r²SCAN, VASP also relaxed the states that are stable or nearly so in a larger supercell, of 192 atoms whose images lie 14.4 Å apart, and corrected them likewise. That changed their energies by +0.52 eV at +4, +0.11 eV at +3, +0.02 eV at +2, −0.04 eV at +1 and −0.04 eV at 0. The results include those changes, while the structures and the relaxation that follows a capture are the first cell's. Any other charge takes the change of the nearest one that was repeated. Counting from the valence-band top, the first cell alone gave (+4/+2) at 1.54 eV; (+2/+1) at 2.54 eV; (+1/0) at 2.83 eV. A still larger cell might move (+4/+2) by up to as much again, either way.", "The level (+4/+2) takes more than one electron at once, but there the charge +3 lies 0.03 eV higher, so near that a negative U isn't shown.", "At a charge of +2, it has 5 O at 1.96 to 2.39 Å. At a charge of +1, with one unpaired electron and 59% of the atoms' spin on one Pd, it has 5 O at 2.02 to 2.35 Å. At a charge of +4, it has 6 O at 1.96 to 2.01 Å, and one O atom has moved 0.8 Å towards it. At a charge of 0, it has 4 O at 2.14 to 2.30 Å and 3 Zr at 2.46 to 2.58 Å, and one O atom has moved 0.8 Å away from it.", "At a charge of 0 the defect can capture a hole from the valence-band top, which frees 2.82 eV. The atoms then move, by 7.8 amu^½ Å in mass-weighted distance, and give 1.44 eV to phonons, so the emission peaks at 1.38 eV. Of that relaxation, 0.29 eV is the correction for the cell's size, mostly for the ions' polarisation beyond it. The motion and its forces are only those within the cell. By the forces that set off that motion, the phonons' mean energy is 42 meV, and so the Huang–Rhys factor is 35. That makes the band 0.58 eV wide at half its height in the cold, and 0.71 eV at 300 K. The two states' parabolas cross 0.33 eV up, which is the classical barrier to capture without light. Any error in HSE06's gap passes into these energies. Stiff modes rule the phonons' mean energy, so the Huang–Rhys factor is a lower bound. This isn't the light of a transition within Pd's own d or f shells, which wasn't calculated. The hole is taken from its band's edge, though by this method it first traps itself in this crystal, by 0.52 eV, which would lower the zero-phonon line by as much. In our tests of an earlier version of this method in GaN, emission peaks were 0.15 to 0.9 eV too low, or 4 to 26% of its gap.", "At a charge of +4 at least one starting structure didn't settle, or moved atoms too far out for this cell, and is left out. Where Pd has a partly filled d or f shell, its levels are less sure, since r²SCAN misplaces such a shell. No run was made at a negative charge, since the search stops where PBEsol shows no level of the defect's own for more electrons, so such a state isn't ruled out.", "With the Fermi level less than 0.70 eV above the valence-band top its energy is below zero, so it would form until it had pushed the Fermi level back.", "The size correction reaches 1.7 eV in the first supercell, so the energy at a charge of +4 is less sure. HSE06 often makes so wide a gap too narrow, by a few tenths of an eV or, in the widest, by over 2 eV, so levels may lie further from one edge or both than is given, and one just inside the true gap may be missed. The edges' error also passes into the formation energies of charged states, and of those with a shallow or localised carrier.", "The chemical potentials rest on energies at 0 K in r²SCAN, by our DFT code, of the elements, the host and any competing phases, each relaxed within its symmetry and searched for lower magnetic states in small cells. Those phases were picked from lists of known and predicted crystals by earlier calculations and learned potentials' estimates, so one may have been missed. Unmeasured cells that seem to be only the host with a little of the guest weren't counted."], "on HSE06": ["Our DFT code then relaxed the perfect cell and five of the defect's structures in HSE06, on the same lattice. The perfect cell's atoms moved by up to 0.02 Å, which gained 0.05 eV, and the defect's structures were given the same moves beforehand. The valence-band top and the gap of 5.53 eV are HSE06's by our DFT code for the crystal's own cell, whose atoms were relaxed likewise, but on a k-mesh and with its symmetry kept. That widened the gap by 0.03 eV.", "At each structure's end our DFT code searched for a lower electronic state, with the net spin free. The atoms were held in that search, so it can miss a state that is lower only once they have moved. For the states that count it found none more than 0.03 eV lower.", "With r²SCAN, VASP also relaxed the states that are stable or nearly so in a larger supercell, of 192 atoms whose images lie 14.4 Å apart, and corrected them likewise. That changed their energies by +0.52 eV at +4, +0.11 eV at +3, +0.02 eV at +2, −0.04 eV at +1 and −0.04 eV at 0. HSE06 wasn't run in that cell, and its energies at those charges are given the same changes. A still larger cell might move a level by up to as much again, either way. Any other charge takes the change of the nearest one that was repeated.", "As the Fermi level rises through the gap, the defect's charge goes from +4 to +2, then +1, then 0. (+4/+2) lies 1.31 eV above the valence-band top and 4.22 eV below the conduction-band bottom. It takes more than one electron at once, but there the charge +3 lies 0.09 eV higher, so near that a negative U isn't shown. (+2/+1) lies 2.52 eV above the valence-band top and 3.01 eV below the conduction-band bottom. (+1/0) lies 2.95 eV above the valence-band top and 2.57 eV below the conduction-band bottom. No negative state was found to be stable in the gap.", "Counting from the valence-band top, the study from r²SCAN's energies, in HSE06's gap of 5.50 eV on r²SCAN's structure, has (+4/+2) at 1.29 eV; (+2/+1) at 2.49 eV; (+1/0) at 2.82 eV.", "At a charge of +2, it has 4 O at 1.95 to 2.01 Å. At a charge of +1, with one unpaired electron and 61% of the atoms' spin on one Pd, it has 5 O at 2.04 to 2.37 Å. At a charge of +4, it has 6 O at 1.94 to 1.98 Å, and 2 O atoms have moved 0.6 to 0.8 Å off their sites. At a charge of 0, it has 4 O at 2.15 to 2.29 Å and 3 Zr at 2.46 to 2.57 Å, and one O atom has moved 0.8 Å away from it.", "The defect's own relaxation in HSE06 gained 0.07 eV at +4, 0.08 eV at +3, 0.05 eV at +2, 0.02 eV at +1 and 0.02 eV at 0.", "At a charge of 0 the defect can capture a hole from the valence-band top, which frees 2.95 eV. The atoms then move, by 7.9 amu^½ Å in mass-weighted distance, and give 1.66 eV to phonons, so the emission peaks at 1.30 eV. Of that relaxation, 0.30 eV is the correction for the cell's size, mostly for the ions' polarisation beyond it. The motion and its forces are only those within the cell. By the forces that set off that motion, the phonons' mean energy is 43 meV, and so the Huang–Rhys factor is 39. That makes the band 0.63 eV wide at half its height in the cold, and 0.76 eV at 300 K. The two states' parabolas cross 0.25 eV up, which is the classical barrier to capture without light. Any error in HSE06's gap passes into these energies. Stiff modes rule the phonons' mean energy, so the Huang–Rhys factor is a lower bound. This isn't the light of a transition within Pd's own d or f shells, which wasn't calculated. This hybrid's light, as it's calculated here, wasn't checked against measurement.", "At a charge of +4 at least one starting structure didn't settle, or moved atoms too far out for this cell, and is left out. Where Pd has a partly filled d or f shell, its levels are less sure, since its starting structures and spins come from semilocal functionals, and a hybrid too can misplace such a shell. No run was made at a negative charge, since the search stops where PBEsol shows no level of the defect's own for more electrons, so such a state isn't ruled out.", "HSE06 often makes so wide a gap too narrow, by a few tenths of an eV or, in the widest, by over 2 eV, so levels may lie further from one edge or both than is given, and one just inside the true gap may be missed."], "on DD-RSH-CAM": ["Our DFT code then relaxed the perfect cell and five of the defect's structures in DD-RSH-CAM, on the same lattice. The perfect cell's atoms moved by up to 0.06 Å, which gained 0.20 eV, and the defect's structures were given the same moves beforehand. The valence-band top and the gap of 6.48 eV are DD-RSH-CAM's by our DFT code for the crystal's own cell, whose atoms were relaxed likewise, but on a k-mesh and with its symmetry kept. That widened the gap by 0.08 eV. DD-RSH-CAM's share of exact exchange falls from 100% at short range to 20% at long range, which is the inverse of the crystal's electronic permittivity, and is half way between at 0.3 Å. Where a band edge is made of d levels whose shell isn't full, DD-RSH-CAM's gap can be far too wide: by 1 to 3 eV in the monoxides from MnO to NiO (Liu et al., 2020, J. Phys.: Condens. Matter 32, 015502). In our tests it is 0.7 eV too wide in TiO₂, whose shell is empty, and in LiCoO₂, whose cobalt has no moment, it is 6.5 eV where HSE06 gives 4.2.", "At each structure's end our DFT code searched for a lower electronic state, with the net spin free. The atoms were held in that search, so it can miss a state that is lower only once they have moved. For the states that count it found none more than 0.03 eV lower.", "With r²SCAN, VASP also relaxed the states that are stable or nearly so in a larger supercell, of 192 atoms whose images lie 14.4 Å apart, and corrected them likewise. That changed their energies by +0.52 eV at +4, +0.11 eV at +3, +0.02 eV at +2, −0.04 eV at +1 and −0.04 eV at 0. DD-RSH-CAM wasn't run in that cell, and its energies at those charges are given the same changes. A still larger cell might move a level by up to as much again, either way. Any other charge takes the change of the nearest one that was repeated.", "As the Fermi level rises through the gap, the defect's charge goes from +4 to +3, then +2, then +1, then 0. (+4/+3) lies 1.89 eV above the valence-band top and 4.59 eV below the conduction-band bottom. (+3/+2) lies 1.94 eV above the valence-band top and 4.54 eV below the conduction-band bottom. (+2/+1) lies 3.07 eV above the valence-band top and 3.41 eV below the conduction-band bottom. (+1/0) lies 3.77 eV above the valence-band top and 2.71 eV below the conduction-band bottom. No negative state was found to be stable in the gap.", "Counting from the valence-band top, the study from r²SCAN's energies, in HSE06's gap of 5.5 eV, has (+4/+2) at 1.29 eV; (+2/+1) at 2.49 eV; (+1/0) at 2.82 eV. That puts (+4/+2) 4.20 eV, (+2/+1) 3.01 eV and (+1/0) 2.68 eV below HSE06's conduction-band bottom.", "At a charge of +2, it has 4 O at 1.94 to 2.00 Å. At a charge of +3, with one unpaired electron and 51% of the atoms' spin on one Pd, it has 6 O at 1.93 to 2.23 Å. At a charge of +1, with one unpaired electron and 63% of the atoms' spin on one Pd, it has 5 O at 2.05 to 2.38 Å. At a charge of +4, it has 6 O at 1.93 to 1.97 Å, and 2 O atoms have moved 0.6 to 0.7 Å off their sites. At a charge of 0, it has 4 O at 2.15 to 2.30 Å and 3 Zr at 2.47 to 2.57 Å, and one O atom has moved 0.8 Å away from it.", "The defect's own relaxation in DD-RSH-CAM gained 0.28 eV at +4, 0.27 eV at +3, 0.18 eV at +2, 0.08 eV at +1 and 0.06 eV at 0.", "At a charge of +2 the defect can capture an electron from the conduction-band bottom, which frees 3.41 eV. The atoms then move, by 2.6 amu^½ Å in mass-weighted distance, and give 1.42 eV to phonons, so the emission peaks at 1.99 eV. Of that relaxation, 0.29 eV is the correction for the cell's size, mostly for the ions' polarisation beyond it. The motion and its forces are only those within the cell. By the forces that set off that motion, the phonons' mean energy is 76 meV, and so the Huang–Rhys factor is 19. That makes the band 0.77 eV wide at half its height in the cold, and 0.82 eV at 300 K. The two states' parabolas cross 0.70 eV up, which is the classical barrier to capture without light. Any error in DD-RSH-CAM's gap passes into these energies. Stiff modes rule the phonons' mean energy, so the Huang–Rhys factor is a lower bound. This isn't the light of a transition within Pd's own d or f shells, which wasn't calculated. This hybrid's light, as it's calculated here, wasn't checked against measurement.", "At a charge of +4 at least one starting structure didn't settle, or moved atoms too far out for this cell, and is left out. Where Pd has a partly filled d or f shell, its levels are less sure, since its starting structures and spins come from semilocal functionals, and a hybrid too can misplace such a shell. No run was made at a negative charge, since the search stops where PBEsol shows no level of the defect's own for more electrons, so such a state isn't ruled out.", "The charge +3 is stable by only 0.03 eV, which is within this method's error, so it may not be stable at all."]}, "run_times": ["HSE06 single point, with a search for lower states, in our DFT code, 2 runs (96 to 97 atoms): 512 to 2,410 s each on 8 vCPUs (AMD EPYC, Intel Xeon).", "HSE06 relaxation, with a search for lower states, in our DFT code, 6 runs (96 to 97 atoms): 405 to 1,286 s each on 8 vCPUs (AMD EPYC).", "HSE06 band edges of the host in our DFT code (12 atoms): 16 s on 16 vCPUs (AMD EPYC).", "HSE06 relaxation of the host's own cell in our DFT code (12 atoms): 37 s on 8 vCPUs (AMD EPYC).", "HSE06 band edges of the host in our DFT code (12 atoms): 73 s on 8 vCPUs (Intel Xeon).", "DD-RSH-CAM single point, with a search for lower states, in our DFT code, 2 runs (96 to 97 atoms): 825 to 2,426 s each on 8 vCPUs (AMD EPYC, Intel Xeon).", "DD-RSH-CAM relaxation, with a search for lower states, in our DFT code, 6 runs (96 to 97 atoms): 855 to 5,047 s each on 8 vCPUs (AMD EPYC, Intel Xeon).", "DD-RSH-CAM band edges of the host in our DFT code (12 atoms): 26 s on 16 vCPUs (AMD EPYC).", "DD-RSH-CAM relaxation of the host's own cell in our DFT code (12 atoms): 79 s on 8 vCPUs (AMD EPYC).", "DD-RSH-CAM band edges of the host in our DFT code (12 atoms): 36 s on 8 vCPUs (AMD EPYC).", "HSE06 single point of a reference in our DFT code (1 atoms): 21 s on 8 vCPUs (AMD EPYC).", "r²SCAN single point, with a search for lower states, in our DFT code, 5 runs (96 to 97 atoms): 56 to 139 s each on 8 vCPUs (AMD EPYC, Intel Xeon).", "r²SCAN single point of a reference in our DFT code (1 atoms): 3 s on 8 vCPUs (AMD EPYC).", "G₀W₀ of the host in our DFT code (12 atoms): 18 s on 16 vCPUs (AMD EPYC).", "G₀W₀ of a doped supercell in our DFT code, 3 runs (97 atoms): 104 to 153 s each on 16 vCPUs (AMD EPYC, Intel Xeon)."]}